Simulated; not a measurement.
{"fragment": "Ti(N(CH3)2)4", "formula": "TiC8H24N4", "face": "C49-TiSi₂(021)", "about": "Part of a network of reactions for the thermal atomic layer deposition of TiSi2 on itself. The slab was cut from the crystal at rev-vdW-DF2's lattice (a = 3.537, b = 13.585, c = 3.572 Å), and is 8.6 Å thick, with its lowest 56% of atoms held and Si outermost. In rev-vdW-DF2 it had the lowest surface energy, by only 0.1%, of 34 endings of 9 low-index faces that aren't polar, each in its smallest cell, at chemical potentials midway between those of the film's equilibria with its two neighbouring solids. In rev-vdW-DF2's tests of this slab with Cl, CO and an adatom, a finer k-mesh than the energies' moved an energy of adsorption by up to 0.010 eV (0.7%), a wider cell (where the site was the same) by 0.01 eV (0.8%), and more held layers by 0.04 eV (3.3%), where the percentages are of those energies' mean size. By rev-vdW-DF2's static energies this ending would take up more Si even at the film's Si-poor limit, so a lone fragment here binds to a face that would probably be partly covered. The solid TiSi2 of a cycle's reactions is the usual form, against which this one's static energy is -0.015 eV an atom in rev-vdW-DF2. The film is taken to be this form of the crystal, though it may grow in another, or be amorphous.", "method": "Plane-wave PAW DFT. rev-vdW-DF2 made the structures and vibrations, from starts that learned potentials proposed, and r²SCAN+rVV10, optB88-vdW and RPBE are single points on those structures. optB88-vdW is close kin to rev-vdW-DF2, so their agreement shows little, and RPBE has no dispersion, so it binds large fragments too weakly. A star marks what is adsorbed. Each fragment is alone in its cell on a clean face, where a film that grows is crowded and rough. Energies are electronic, with no zero-point energy unless they say so. The slab is Ti42Si84, with its lowest 70 atoms held, in a cell of 1.90 nm² by 27.5 Å, with a dipole correction. Its k-mesh is 2×2 shifted for structures and 2×2 shifted for energies, which are extrapolated from a Gaussian smearing of 0.2 eV. Each energy had a search for lower electronic states. rev-vdW-DF2's also tested for a magnet, and the other methods have spin only where it found one. Free molecules and solids were relaxed in rev-vdW-DF2 too, in cells and meshes of their own, and each method has one cutoff for them and the slab. Atoms count as bonded within 1.22 times the sum of their covalent radii plus 0.1 Å, and hollows of different stacking aren't told apart. Wavenumbers are with the slab held still, so by the reduced mass the stretch of a bond to one of its atoms is too low, by up to about half where that atom is much the lighter.", "search": "The learned potential PET-MAD relaxed 112 starts, which were made by bringing the free molecule down onto the face, so a form that lies behind a barrier isn't among them. It then tried 96 changes to the lowest. Another learned potential relaxed 144 more starts. DFT relaxed 3 of the proposed structures. Its metal stayed off the slab. ", "known_errors": ["Against 9 binding energies of H, O and small molecules on Ru, Rh and Ir, derived from measurements, the mean absolute error was 0.33 eV (29% of the mean size) in rev-vdW-DF2, 0.49 (43%) in r²SCAN+rVV10, 0.33 (29%) in optB88-vdW and 0.29 (25%) in RPBE. In rev-vdW-DF2, all of them were too strong. RPBE's error is mostly that of NH₃ and two alkanes, which it binds too weakly or not at all. In rev-vdW-DF2, 7 differences between them of over 0.2 eV (0.61 on average) were 25% off, and 100% had the right sign. So rev-vdW-DF2 missed our pass mark (0.2 eV and 25%, with differences under 50% off and 85% right in sign). Trends between faces are barely tested. No measured case had a halogen, a precursor or a large ligand, or was on Mo or a compound.", "In all 26 whole reactions that were checked against tabulated enthalpies (of metal halides, carbonyls and RuO₄), all four methods put the way from the gaseous precursor to the film too far uphill, by a mean 1.6 to 1.9 eV a molecule (47% to 57% of the mean size). Their spread doesn't show this error, and how it's shared among the steps is unknown.", "A random 75 early fragments were searched again, about three times as hard and from another seed. In rev-vdW-DF2 that found a state over 0.1 eV lower (3% of a mean formation energy) in 6 of them, by at most 0.8 eV. The larger ones among them had had about 50 to 65 starts on PET-MAD, where later ones have 112."], "adsorption_energy_eV": {"reaction": "Ti(N(CH3)2)4(g) → Ti(N(CH3)2)4*", "rev-vdW-DF2": -1.76, "r²SCAN+rVV10": -2.06, "optB88-vdW": -1.8, "RPBE": 0.77, "range": "2.83 eV, 177% of their mean size (0.30 eV without RPBE)", "signs": "differ, but only by RPBE's"}, "formation_energy_eV": {"reaction": "Ti(solid) + 8 CH4(g) + 4 NH3(g) → Ti(N(CH3)2)4* + 10 H2(g)", "rev-vdW-DF2": 4.04, "r²SCAN+rVV10": 4.62, "optB88-vdW": 3.66, "RPBE": 8.49, "range": "4.83 eV, 93% of their mean size (0.96 eV without RPBE)", "signs": "agree"}, "desorption": {"about": "Whole, by detailed balance with an ideal gas, assuming that every collision sticks with no barrier, on 15 sites a nm². It may react sooner. The adsorbate's atoms vibrate harmonically on a rigid slab, with imaginary modes and those under 50 cm⁻¹ raised to that, which understates the entropy of what is loosely bound.", "°C": [200, 300, 400], "rev-vdW-DF2_zero_point_change_on_adsorbing_eV": 0.18, "free_energy_of_adsorption_at_10_Pa_eV": {"rev-vdW-DF2": [0.24, 0.63, 1.02], "r²SCAN+rVV10": [-0.06, 0.33, 0.72], "optB88-vdW": [0.19, 0.58, 0.97]}, "log10_rate_constant_per_s": {"rev-vdW-DF2": [6.2, 9.2, 11.3], "r²SCAN+rVV10": [3.0, 6.6, 9.0], "optB88-vdW": [5.8, 8.8, 11.0], "range": [3.2, 2.6, 2.3]}, "unbound_at_this_structure_or_too_weakly_bound_for_a_rate_in": ["RPBE"]}, "in_rev-vdW-DF2": {"bonded": "Ti to 1 Si; N to 1 Si (×2)", "bonds_to_the_slab_Å": {"Ti1–Si(s)": [3.14], "N6–Si(s)": [1.9], "N15–Si(s)": [1.86]}, "own_bonds_Å": {"Ti1–N6": 2.26, "C2–N6": 1.49, "N6–C7": 1.48, "Ti1–N15": 2.31, "C11–N15": 1.48, "N15–C16": 1.48, "Ti1–N24": 1.92, "C20–N24": 1.46, "N24–C25": 1.46, "Ti1–N33": 1.94, "C29–N33": 1.46, "N33–C34": 1.46}, "bader_charge_e": -0.55, "bader_charges_e": {"Ti1": 1.8, "C2": 0.28, "N6": -1.35, "C7": 0.29, "C11": 0.26, "N15": -1.39, "C16": 0.29, "C20": 0.32, "N24": -1.08, "C25": 0.33, "C29": 0.33, "N33": -1.08, "C34": 0.32}, "work_function_eV": {"clean": 4.95, "with_it": 3.72}, "largest_move_of_a_slab_atom_Å": 0.35, "wavenumbers_cm-1": "22 52 64 74 87 111 122 127 137 153 185 191 194 215 223 230 237 252 252 258 267 271 273 291 310 326 328 333 346 358 385 394 402 444 457 482 510 543 556 868 887 924 928 1000 1006 1020 1023 1046 1051 1052 1071 1084 1093 1095 1097 1100 1103 1121 1131 1190 1198 1212 1214 1349 1376 1378 1380 1393 1401 1402 1406 1407 1407 1409 1420 1423 1425 1428 1433 1437 1441 1441 1446 1451 1456 1460 1479 2675 2861 2862 2873 2878 2899 2903 2905 2907 2910 2912 2916 2961 2962 2969 2986 3000 3023 3024 3029 3030 3035 3037 3046", "poses_and_their_eV_above_it_on_the_structures_mesh": [["Ti to 1 Si; N to 1 Si (×2)", 0.0], ["Ti to 1 Si; N to 1 Si (×2)", 0.06], ["Ti to 2 Si; N to 1 Si (×2)", 0.1]], "structure_Å": "Ti1 0.00 0.00 2.06; C2 0.67 3.05 2.57; H3 1.66 2.78 2.17; H4 0.50 4.12 2.36; H5 0.67 2.90 3.66; N6 -0.39 2.22 1.94; C7 -1.68 2.61 2.57; H8 -1.81 3.70 2.53; H9 -1.70 2.28 3.62; H10 -2.52 2.15 2.03; C11 -0.36 -3.10 1.63; H12 -0.50 -3.34 2.70; H13 -1.30 -2.73 1.22; H14 -0.07 -4.08 1.17; N15 0.72 -2.11 1.45; C16 1.91 -2.61 2.19; H17 2.80 -2.02 1.94; H18 2.11 -3.66 1.92; H19 1.72 -2.54 3.27; C20 -2.93 -0.44 2.95; H21 -3.18 0.23 2.12; H22 -3.39 -0.05 3.88; H23 -3.40 -1.42 2.72; N24 -1.49 -0.59 3.12; C25 -1.26 -1.45 4.28; H26 -0.19 -1.69 4.41; H27 -1.82 -2.39 4.18; H28 -1.62 -0.96 5.21; C29 0.96 0.61 4.79; H30 1.26 -0.17 5.51; H31 1.48 1.54 5.09; H32 -0.12 0.78 4.88; N33 1.34 0.24 3.43; C34 2.80 0.26 3.34; H35 3.19 1.28 3.53; H36 3.16 -0.05 2.35; H37 3.25 -0.41 4.10; Si(s) -2.07 -0.24 -0.30; Si(s) -0.34 2.61 0.09; Si(s) 1.01 -1.86 -0.37"}, "run_times": ["a search for a fragment's poses with the learned potential PET-MAD (163 atoms): 1,872 s on 16 vCPUs (AMD EPYC).", "relaxations with a learned potential, and not DFT (163 atoms): 50 s on one shared H100.", "rev-vdW-DF2 relaxation of a slab, 4 runs (126 to 163 atoms): 64 to 1,176 s each on 16 vCPUs (AMD EPYC, Intel Xeon).", "rev-vdW-DF2 single point on a slab, with a search for lower electronic states, 3 runs (126 to 163 atoms): 142 to 375 s each on 16 vCPUs (AMD EPYC, Intel Xeon).", "r²SCAN+rVV10 single point on a slab, with a search for lower electronic states, 2 runs (126 to 163 atoms): 190 to 318 s each on 16 vCPUs (AMD EPYC, Intel Xeon).", "optB88-vdW single point on a slab, with a search for lower electronic states, 2 runs (126 to 163 atoms): 114 to 140 s each on 16 vCPUs (Intel Xeon).", "RPBE single point on a slab, with a search for lower electronic states, 2 runs (126 to 163 atoms): 38 to 103 s each on 16 vCPUs (AMD EPYC, Intel Xeon).", "rev-vdW-DF2 force constants of an adsorbate by finite differences in the DFT code, 7 runs (163 atoms): 1,041 to 2,878 s each on 16 vCPUs (AMD EPYC, Intel Xeon)."]}